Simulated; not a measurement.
{"formula": "K2RhCl2F4", "space_group": "I4/mmm", "property": "magnetic ground state among collinear orders", "method": {"name": "r²SCAN", "program": "dft", "known_error": "On insulators without a U in our tests, it told rightly whether a magnet has a net moment or is an antiferromagnet in 124 of 135, missed measured ordered moments by 0.4 μB on average, and gave an order to 9 of 22 that really have none. Its competing phases and elements may have used any of our builds. Put on one zero, their energies agreed within 0.13 meV per atom in nine of ten, but about one magnetic run in fifty ended in another state."}, "notes": ["The moments are spins alone, and a site's is that within a sphere whose radius is about 0.4 of its atom's shortest bond. That holds only a third to three quarters of a 4d or 5d ion's spin."], "caution": "Some of these results are doubtful; see the notes after them.", "values": {"magnetic_order": "ferromagnetic", "kind_of_order_is_decided_in_this_method": false, "net_moment_μB_per_formula_unit": 1.0, "magnetisation_T": 0.067, "site_moments_μB": {"Rh": 0.6, "F": 0.06}, "list_of_orders": [{"order": "spins opposed in half of the Rh–Rh pairs at 6.21 Å and all at 6.40 Å", "energy_meV_per_magnetic_atom": -0.3}, {"order": "spins opposed in half of the Rh–Rh pairs at 6.21 Å and half at 6.40 Å", "energy_meV_per_magnetic_atom": -0.1}, {"order": "parallel spins", "energy_meV_per_magnetic_atom": 0}, {"order": "spins opposed in all of the Rh–Rh pairs at 6.21 Å and none at 6.40 Å", "energy_meV_per_magnetic_atom": 0.1}]}, "structure": {"cell": {"a": 6.403, "c": 8.502}, "sites": [["K", "4d", 0, 0.5, 0.25], ["Rh", "2a", 0, 0, 0], ["Cl", "4e", 0, 0, 0.2736], ["F", "8h", 0.2108, 0.2108, 0]], "relaxed_in": "r²SCAN", "starting_structure": "a calculated one from the Alexandria database"}, "ground_state": {"method": "r²SCAN", "program": "dft", "energy_above_hull_meV_per_atom": 28}, "notes_on_the_results": {"notes": ["By their coarse meshes of k-points, the list's energies can be several meV off.", "The lowest orders that were compared lie within 1 meV per magnetic atom of each other, so in this method the crystal would order only below about 10 K, if at all, unless other pairs of spins couple more strongly.", "The magnetic order is undecided, since the lowest states are too close to rank with confidence. One of them has opposed spins and no net moment, and the values are for another.", "No state is clearly lower than this one, of those found from five collinear starts. The list's distances and energies, per Rh, are from rougher runs with fewer k-points, on the structure relaxed from parallel spins. With the full k-points, and relaxed only where that promised a gain, the best other state lies 0.3 meV per Rh lower. That is so slight that parallel spins are shown by convention. The gap depends on the order: in r²SCAN and on the same k-points, another state, with opposed spins and no net moment, has a gap that is 0.08 eV wider. The list leaves out the state without moments, which lies at +339.", "Without a U, the gap in r²SCAN of a compound with moments on an open d shell can be several times too narrow.", "The ground state leaves out spin–orbit coupling, which is strong on Rh, and can change or remove the moments, and with them the order and any gap."]}}